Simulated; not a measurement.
{"formula": "Na8Bi2Te", "space_group": "Immm", "property": "refractive index and optical absorption", "method": {"name": "r²SCAN+rVV10 by independent particles, moved to HSE06's gap, without excitons, local fields, phonons or spin–orbit coupling", "program": "dft", "known_error": "In our test on PbTe, whose gap spin–orbit coupling nearly closes, this method falsely made it a solar cell of 28% efficiency."}, "notes": ["If p, d or f levels of Bi and Te form a band edge, spin–orbit coupling mixes them, which can shrink the spread between polarisations.", "The remaining notes are on the crystal's structure and ground state.", "The ground state's two gaps alone don't show whether spin–orbit coupling has inverted the bands.", "Without spin–orbit coupling, the gap in r²SCAN+rVV10 of a compound of Pb, Bi or Po can be far wider than the real one, as it is in PbTe and Bi₂Te₃.", "With spin–orbit coupling a gap in r²SCAN+rVV10 is usually too narrow, unless the bands are inverted, so it needn't be nearer the real one than the gap without."], "caution": "Some of these results are doubtful; see the notes after them.", "values": {"refractive_index_at_long_wavelengths": 2.91, "electronic_permittivity": 8.47, "refractive_index_at_589_nm": 3.56, "refractive_index_at_589_nm_by_polarisation": {"along a": 3.43, "along b": 3.77, "along c": 3.47}, "birefringence_at_long_wavelengths": 0.147, "birefringence_at_589_nm": 0.338, "abbe_number": null, "onset_of_direct_absorption_at_1_per_μm_eV": 0.74, "onset_above_band_gap_eV": 0.31, "onset_of_direct_absorption_at_10_per_μm_eV": 2.02, "direct_absorption_at_589_nm_per_μm": 12, "efficiency_of_an_ideal_solar_cell_0.5_μm_thick_by_direct_absorption_percent": 9.5}, "structure": {"cell": {"a": 5.331, "b": 7.349, "c": 16.029}, "sites": [["Na", "4g", 0, 0.276, 0], ["Na", "4i", 0, 0, 0.1848], ["Na", "8l", 0, 0.2354, 0.3488], ["Bi", "4j", 0.5, 0, 0.3222], ["Te", "2b", 0, 0.5, 0.5]], "relaxed_in": "r²SCAN+rVV10", "starting_structure": "a calculated one from the Alexandria database"}, "ground_state": {"method": "r²SCAN+rVV10", "program": "dft", "energy_above_hull_meV_per_atom": 17, "magnetic_order": "none"}, "notes_on_the_results": {"notes": ["Spin–orbit coupling takes much of HSE06's gap, so this spectrum, which lacks it, may be far from the real one.", "The least direct gap is 0.48 eV, as in HSE06. The band gap in HSE06 is 0.43 eV, and without phonons nothing is absorbed between the two.", "The transition across r²SCAN+rVV10's least direct gap, at Γ, is allowed: its Kane energy 2|p|²/m is 1.89 eV, as a mean over polarisations (5.7 along a, 0.00 along b and 0.00 along c).", "Some polarisation reaches 1 per μm at 0.55 eV, and at 0.99 eV all of them do, a spread of 0.44 eV. By axis, it is first reached at 0.55 eV along a, 0.74 eV along b and 0.99 eV along c.", "Up to 7 eV, the mean ε₂, smoothed by 0.1 eV, has peaks of 12 at 2.9 eV and 9.2 at 4.4 eV.", "Light of 589 nm lies above the direct gap, so the index there is the real part of a complex one, which we haven't tested and which can change fast with the wavelength. The mean index rises by 0.0773 from 656 to 486 nm, for an Abbe number of 33.2, which doesn't count, since the crystal absorbs at or near those wavelengths.", "Sunlight (AM1.5G) offers 66.8 mA/cm² above the band gap of 0.43 eV, of which a film 500 nm thick on a mirror, with no reflection at its front, absorbs 58.6 by direct transitions. With only the radiative loss of a perfect absorber with that gap, a film's efficiency would be 9.5%.", "Spin–orbit coupling, which is left out, leaves little or no band gap, and may move the onsets too. A solar cell's efficiency could be far from this one.", "The onsets share the error of HSE06's gap. In our tests on 27 semiconductors to which it gave under 1 eV, HSE06 missed the measured gap by 0.2 eV on average."]}, "run_times": {"this_property": ["HSE06 single point with band energies (11 atoms, 48 k-points, bands at 1 k-point): 14 s on 16 vCPUs (AMD EPYC).", "r²SCAN+rVV10 single point with independent-particle optics (11 atoms, 120 k-points, 60-point k-mesh for the optics, 115 bands, k·p interpolation between the k-points): 51 s on 4 vCPUs (AMD EPYC).", "r²SCAN+rVV10 single point with independent-particle optics (11 atoms, 120 k-points, 1 k-point for the optics, 15 empty bands): 25 s on 4 vCPUs (AMD EPYC).", "Together these used 8.8 vCPU-minutes."]}}